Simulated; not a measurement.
{"formula": "Y2NiRu3", "space_group": "R-3m", "property": "electric field gradients and quadrupole couplings", "method": {"name": "r²SCAN", "program": "our DFT code", "known_error": "In our tests on 74 crystals, 83 quadrupole couplings of various elements lay typically 10% from the measured ones, and within 25% four times in five, though small ones can be far off."}, "notes": ["The gradients are for atoms at rest. Vzz is the tensor's principal value of largest size. A coupling is the size of eQVzz/h, for the isotope's tabulated quadrupole moment Q (Stone, IAEA, INDC(NDS)-0833, 2021).", "The gradient at Ni is less sure than the known error says. In our repeats of gradients over 0.3 × 10²¹ V/m² that passed our other checks, our DFT code's and VASP's sizes differed by over a quarter at 17 of 48 sites of Ni and 12 of 44 of Ir, against 4% of all others."], "caution": "Some of these results are doubtful; see the notes after them.", "values": {"sites": {"Y": {"Vzz_1e21_V_per_m2": -2.08, "asymmetry": 0.0}, "Ni": {"Vzz_1e21_V_per_m2": -1.88, "asymmetry": 0.0, "Vzz_axis": "along c", "isotope": "61Ni", "quadrupole_coupling_size_MHz": 7.38, "highest_NQR_line_MHz": 3.69}, "Ru": {"Vzz_1e21_V_per_m2": 3.72, "asymmetry": 0.08, "isotope": "101Ru", "quadrupole_coupling_size_MHz": 41.4, "highest_NQR_line_MHz": 12.4}}}, "structure": {"cell": {"a": 5.214, "c": 12.998}, "sites": [["Y", "6c", 0, 0, 0.377], ["Ni", "3a", 0, 0, 0], ["Ru", "9d", 0.5, 0, 0.5]], "relaxed_in": "r²SCAN", "starting_structure": "a calculated one from the Materials Project"}, "ground_state": {"method": "r²SCAN", "program": "our DFT code", "energy_above_hull_meV_per_atom": 0, "magnetic_order": "none"}, "notes_on_the_results": {"notes": ["By Löwdin's projections, Ni's d orbitals hold 8.81 electrons, and dxy + dx²−y² − (dxz + dyz)/2 − dz² is +0.14, with z along the axis of Vzz. These counts move charge from anions to cations, so they compare only between sites with like neighbours, and to about 0.03 electron. A positive imbalance makes Vzz more positive, but uneven p orbitals, which aren't counted, often outweigh it.", "At Y and Ru, a coarser mesh of k-points may change the gradient by up to a quarter, or by 0.04 × 10²¹ V/m² where it is small."]}, "run_times": {"this_property": ["Our DFT code, r²SCAN single point with electric field gradients (6 atoms, 16×16×16 k-mesh): 14 s on 16 vCPUs (AMD EPYC).", "Our DFT code, r²SCAN single point with electric field gradients (6 atoms, 12×12×12 k-mesh): 16 s on 4 vCPUs (AMD EPYC).", "Our DFT code, r²SCAN single point (6 atoms, 1,024 k-points): 14 s on 4 vCPUs (AMD EPYC).", "Together these used 5.7 vCPU-minutes."]}}